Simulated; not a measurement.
{"formula": "Ru", "space_group": "P6_3/mmc", "property": "the elastic constants, and the bulk, shear and Young's moduli", "method": {"name": "small strains, starting from the crystal as relaxed in vdW-DF2", "program": "VASP 6.6.1", "run_in": "vdW-DF2", "as_run": ["VASP strained the relaxed crystal, in vdW-DF2."], "in_general": "The cell is strained slightly along each independent direction, its atoms are relaxed, and the elastic constants are read from the stresses, in the ground state's own method and magnetic order. The moduli are Hill's means for a dense polycrystal at 0 K. They say how a perfect crystal gives at first, and nothing of when it yields or breaks. Our DFT code, VASP or ABINIT gives the forces and stresses, and our own scripts fit the constants to them. Outside our DFT code they also relax the atoms, and they correct VASP's stress for its cutoff."}, "notes": ["VASP strained the relaxed crystal, in vdW-DF2."], "values": {"bulk_modulus_in_GPa": 248, "shear_modulus_in_GPa": 154, "Young's_modulus_in_GPa": 383}, "structure": {"cell": {"a": 2.793, "c": 4.4}, "sites": [["Ru", "2c", "1/3", "2/3", 0.25]], "relaxed_in": "vdW-DF2", "starting_structure": "a measured one from the Crystallography Open Database"}, "notes_on_the_results": {"notes": ["Elastic constants in GPa (atoms relaxed under strains of about 2%, x along a and y in the plane of a and b): C₁₁ = 448, C₁₂ = 143, C₁₃ = 136, C₃₃ = 507, C₄₄ = 145.", "A polycrystal, by Hill's mean: bulk modulus 248 GPa, shear modulus 154 GPa, Young's modulus 383 GPa, Poisson's ratio 0.24."]}, "run_times": {"this_calculation": ["The learned potential PET-OMat, finite-difference Hessian to precondition DFT's relaxation, 4 runs (2 atoms): 1 to 9 s each on 4 vCPUs (AMD EPYC), summing to 20 s.", "VASP, vdW-DF2 relaxation in a fixed cell for the elastic constants, 4 runs (2 atoms, 15,979 k-points): from 66 s (1 step) to 15 min (3 steps) on 16 vCPUs, summing to 31 min.", "Together these used 8.2 vCPU-hours."]}}